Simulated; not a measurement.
{"formula": "IrSi", "space_group": "Pnma", "property": "phonon-limited electrical resistivity", "method": {"name": "An attempt at harmonic phonons and their coupling to the electrons by linear response in PBEsol, with spin–orbit coupling", "program": "dft", "known_error": "In our tests on 16 heavy metals it gave 0.6 to 1.3 times the measured resistivities, and typically 0.85 times."}, "notes": ["The second relaxation has no spin–orbit coupling.", "It's in PBEsol since the DFT code's linear response in r²SCAN doesn't take spin–orbit coupling."], "caution": "The crystal's structure or ground state is in some doubt; see the notes after the results.", "values": {"resistivity_300K_microohm_cm": null}, "structure": {"cell": {"a": 5.542, "b": 3.25, "c": 6.272}, "sites": [["Ir", "4c", 0.0012, 0.25, 0.2053], ["Si", "4c", 0.1813, 0.25, 0.563]], "relaxed_in": "r²SCAN", "starting_structure": "a measured one from the Crystallography Open Database"}, "ground_state": {"method": "r²SCAN", "program": "dft", "energy_above_hull_meV_per_atom": 0, "magnetic_order": "none"}, "notes_on_the_results": {"notes": ["No value is given. In PBEsol it has an imaginary harmonic phonon, of 2.2i meV at q = (0, 0.33, 0.5) in the reciprocal axes of the cell that is given. The crystal may distort, or be held by its atoms' own motion, or the functional may be wrong. A mode this small can also come from too few k-points. Over the two modes of that frequency, Ir has 63% of the atoms' mean square displacement and Si 37%. That displacement is 57% along b and 40% along c. Of the mean square motion between Ir and its nearest neighbours (Si), 6% is along the bonds and the rest across them. The interpolated phonons have a larger imaginary one, of 3.6i meV at q = (0, 0.5, 0.5) in the reciprocal axes of the cell that is given, which may be a real instability or the interpolation's fault. For the linear response, the crystal was first relaxed again in PBEsol, where its volume is 0.9% smaller.", "The remaining notes are on the crystal's structure and ground state.", "Learned potentials relaxed some other structures of this formula and put them higher, and DFT didn't calculate them, so one may still be lower."]}, "run_times": {"this_property": ["PBEsol single point, 2 runs (8 atoms): 6 s (90 k-points) and 13 s (792 k-points) on 4 vCPUs (AMD EPYC).", "PBEsol relaxation (8 atoms, 320 k-points, 7 steps): 16 s on 4 vCPUs (AMD EPYC).", "PBEsol+SOC DFPT electron–phonon coupling with its ground state, Boltzmann resistivity and Eliashberg equations, stopped early after an imaginary phonon (8 atoms, 324 k-points, 12-point q-mesh): 48 min on 60 vCPUs (Intel Xeon).", "Together these used 48 vCPU-hours."]}}